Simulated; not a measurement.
{"formula": "Ti3Ir3Al2", "space_group": "R3m", "property": "orbital make-up of the electronic states", "method": {"name": "r²SCAN, with Löwdin's projections of the states", "program": "our DFT code", "known_error": "In our tests on 61 crystals, our DFT code and VASP agreed within 0.05 eV on a centre and 1 point on a share nine times in ten, but another choice of orbitals often changes a share by 10 to 60% of itself, and typically moves a centre by 0.1 eV, or by 0.3 for an early metal's d and 0.7 for a metal's p."}, "notes": ["Our DFT code projects the states on free atoms' orbitals, made orthogonal by Löwdin's method, and our own script averages over energy, so counts and shares are approximate.", "A shell's centre is the mean energy of the middle 80% of its filled states, over all its element's atoms, and its marks are the means around their 10% and 90% points. Its count includes its share of the bonds, so a formally empty shell has one too.", "Energies are from the valence-band top, and states are counted down to −12 eV, or −17 for Ti 3d and Al 3p. A shell may have gaps between its marks, so its centre is a mean and needn't be a level. Weight in a distant band can pull a mark far out, and the centre too.", "The shares of the highest filled and the lowest empty state are means over any states that are degenerate with them. Those within 0.3 eV can differ, since a flatter band nearby can outweigh that state.", "The rest of the states lies in shells that aren't named, such as most elements' outer s, or in no orbital, as between the atoms. Most metals' empty p shells aren't projected on, so their neighbours' counts and shares take in part of that weight.", "These states are calculated without spin–orbit coupling, which would split Ir 5d, and could mix or swap the make-up of the band edges.", "The remaining notes are on the crystal's structure and ground state.", "r²SCAN can choose the wrong magnetic order, or give one to a crystal that really has none."], "caution": "The crystal's structure or ground state is in some doubt; see the notes after the results.", "structure": {"cell": {"a": 4.342, "c": 21.417}, "sites": [["Ti", "3a", 0, 0, 0], ["Ti", "3a", 0, 0, 0.1258], ["Ti", "3a", 0, 0, 0.5021], ["Ir", "3a", 0, 0, 0.3756], ["Ir", "3a", 0, 0, 0.6262], ["Ir", "3a", 0, 0, 0.8762], ["Al", "3a", 0, 0, 0.2532], ["Al", "3a", 0, 0, 0.7477]], "relaxed_in": "r²SCAN", "starting_structure": "a calculated one from the Alexandria database"}, "values": {"filled_shells": {"Ti 3d": {"electrons_per_atom": 2.9, "centre_eV": -2.52, "lower_mark_eV": -5.5, "upper_mark_eV": -0.6}, "Ir 5d": {"electrons_per_atom": 8.0, "centre_eV": -3.8, "lower_mark_eV": -5.7, "upper_mark_eV": -2.1}, "Al 3p": {"electrons_per_atom": 2.4, "centre_eV": -4.15, "lower_mark_eV": -6.9, "upper_mark_eV": -1.4}}, "shares_within_0.3_eV_of_the_valence_band_top_percent": {"Ti 3d": 62, "Ir 5d": 25, "Al 3p": 4, "the rest": 9}, "shares_within_0.3_eV_of_the_conduction_band_bottom_percent": {"Ti 3d": 56, "Ir 5d": 32, "Al 3p": 7, "the rest": 5}, "shares_of_the_highest_filled_state_percent": {"Ti 3d": 64, "Ir 5d": 24, "Al 3p": 1, "the rest": 12}, "shares_of_the_lowest_empty_state_percent": {"Ti 3d": 61, "Ir 5d": 27, "Al 3p": 7, "the rest": 5}}, "ground_state": {"method": "r²SCAN", "program": "our DFT code", "energy_above_hull_meV_per_atom": 19, "magnetic_order": "antiferromagnetic"}, "notes_on_the_results": {"notes": ["The remaining notes are on the crystal's structure and ground state.", "Calculated moments can open a gap as narrow as this crystal's in one that is really a metal, as r²SCAN's do in TaSe₂, though a real gap may also be wider."]}, "run_times": {"this_property": ["Our DFT code, r²SCAN single point with density of states (16 atoms, 10×10×10 k-mesh, 15×15×15 k-mesh for the density of states, spin-polarised): 3.1 min on 16 vCPUs (AMD EPYC)."]}}